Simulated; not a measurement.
{"property": "hyperfine couplings of a paramagnetic defect, as ESR and ENDOR would see them", "host": "crystalline InGaZnO₄, with Ga and Zn ordered in rows", "formula": "InGaZnO4", "defect": "W on a site of In next to a vacancy of Ga", "symbol": "W_In–v_Ga", "charge": 1, "spin_S": "1/2", "lies_on": "site 2 of In's 2 kinds (6 O at a mean 2.19 Å in the crystal)", "method": "Every coupling is calculated by DFT, and not measured, in the plane-wave PAW program VASP 6.6.1 (a patched build), with the tensors as in Szász, Hornos, Marsman and Gali (Phys. Rev. B 88, 075202). Each is under its method's name: the screened hybrid HSE06; DD-PBE0, an unscreened hybrid with a share of 1/ε∞ = 0.247 of exact exchange (with ε∞ from r²SCAN in our DFT code); the meta-GGA r²SCAN; or the GGA PBEsol. With less exact exchange a trapped carrier tends to spread further. The cell has 168 sites, on r²SCAN's lattice from our DFT code, with the Γ point alone, a cutoff of 405 eV and the PAW files Ga_d_GW, In_d, O, W_sv_GW and Zn_GW. The starting structure and the spin came from an earlier search over sites, shapes and spins, in r²SCAN and HSE06 in our DFT code. HSE06 relaxed it at that spin, aiming at forces under 0.05 eV/Å. Each method was then made self-consistent at that one structure and spin, from HSE06's orbitals. The contact term includes VASP's perturbative term for the core's polarisation at O, which VASP finds with a GGA's potential in every method. It leaves out the frozen core's polarisation at Ga, In, W and Zn. The calculation is scalar-relativistic, with no spin–orbit coupling, and so has no g shift and no orbital term. It has no vibrations either. Nuclear spins, moments and abundances are from EasySpin's table, after Stone (IAEA INDC(NDS)-0658 and 0650). For Zn the quadrupole moment is from Stone's later table (INDC(NDS)-0833).", "lab_check": "For nuclei other than transition-metal guests' own, the method passed its check against 73 measured couplings of 45 centres: HSE06's median error in a coupling's size was 7%, with 65 within 30%. DD-PBE0's was 7%, r²SCAN's 10% and PBEsol's 19%. HSE06's median error in 16 measured quadrupole couplings' sizes was 8%, and 58 of 71 centres had the point group of their source's model. Signs weren't checked, and many of the measured values were read from abstracts or from others' tables. Another 8 measured centres have no finished calculation.", "known_error": "In tests in HSE06 on a few centres, the largest coupling of the atom with the most spin changed by up to 7% in a cell twice as large (5 centres, in SiC, AlN, Si₃N₄ and HfO₂), by up to 3% with a higher cutoff and finer grids (9 centres), and by under 1% when relaxed further (10). In the first two of those tests, weaker couplings changed by up to 11% and 6%. All of those were at the Γ point. For five more centres in smaller cells of InGaZnO₄, In₂O₃ and ZnO, three of them at a mean-value point, the higher cutoff and finer grids changed none by over 4%. In narrower gaps the spin reaches further, and the errors are larger: for Se⁺ in Si, in PBEsol, 512 sites on a mesh changed the nearest Si's coupling by about 20%, and a weaker one by over a factor of two. Each PAW file was tested on a few small radicals or free ions, against all-electron X2C in PySCF in the same functional, with the coupling's operator by our own code. Each isotope below has VASP's error in a for the worst test with s-like spin, and for the worst with pure p or d spin, whose a comes from polarisation alone, where there was such a test. Those errors are percentages of the all-electron HSE06 value, and a positive one lies on the side away from zero. With p or d spin, much of r²SCAN's and PBEsol's difference from HSE06 in a is this error in the core's treatment, so b and the atoms' spins compare the functionals more fairly. The field gradients weren't tested in that way. Quadrupole couplings of B, Zn, Ga, Ge and In may be somewhat off. Searching 61 defects again, with three times the random moves, found a lower state at 7 of their 183 stable charges (4%).", "definitions": "Couplings are for H = S·A·I, with the state's whole spin S, and include the sign of the isotope's magnetic moment. The isotropic part a is the contact term. The axial part b is half of the dipolar principal value of largest size, so an axial tensor has a + 2b along its axis and a − b across it. At g = 2, 28.0 MHz splits a line by 1 mT. Vzz is the electric field gradient's principal value of largest size, and η is |Vxx − Vyy|/|Vzz|. In the methods other than HSE06, b and Vzz are from the principal values whose axes lie nearest to HSE06's. An atom's spin is the net spin, in electrons, of all the space that is nearer to it than to any other atom, so a vacancy's is shared among its neighbours. The parts by angular momentum are those within its PAW sphere, which misses much of a diffuse orbital and can take in some of a neighbour's. Places are in Å from the defect's middle. They and the axes are in the Cartesian frame of the primitive cell below. A small v is a vacancy.", "notes": ["Its relaxation ended with a force of 0.07 eV/Å.", "No a is given in r²SCAN for W. In the other methods it may be well off too, through the PAW file. "], "structure_in_HSE06": {"in_words": "One W lies 0.54 Å from a 6-fold site of In, with 7 O at 1.79 to 2.41 Å. A 5-fold site of Ga is empty, 3.21 Å from the W.", "atoms_as_element_x_y_z_spin": ["W 0.84 -0.52 -1.27 0.00", "O -0.61 0.44 -0.83 0.00", "O 2.36 0.52 -0.89 0.00", "O 0.72 -2.38 -0.77 0.00", "O 1.09 -0.67 0.77 0.00", "O 2.13 -1.29 -2.69 0.00", "O -2.63 -0.53 1.63 0.88", "O -0.61 -1.30 -2.65 0.00", "O -0.87 2.65 1.58 0.00", "O -0.86 0.46 3.67 0.01", "O 0.83 1.33 -2.82 0.00", "Zn -0.82 2.41 3.59 0.00"]}, "spin_on_all_atoms_by_element": {"HSE06": {"Ga": -0.01, "In": 0.0, "O": 0.99, "W": 0.0, "Zn": 0.02}, "DD-PBE0": {"Ga": -0.01, "In": 0.0, "O": 0.99, "W": 0.0, "Zn": 0.02}, "r²SCAN": {"Ga": -0.01, "In": 0.0, "O": 0.97, "W": 0.0, "Zn": 0.04}, "PBEsol": {"Ga": -0.01, "In": 0.0, "O": 0.92, "W": 0.0, "Zn": 0.09}}, "isotopes": {"¹⁸³W": {"I": "1/2", "γ/2π_MHz/T": 1.796, "natural_abundance_percent": 14.31, "tests_on_radicals": {"with pure d spin": {"all_electron_a_in_HSE06_MHz": -355, "VASP's_error_percent": {"HSE06": 28, "r²SCAN": 46, "PBEsol": 16}}}}, "¹⁷O": {"I": "5/2", "γ/2π_MHz/T": -5.774, "Q_barn": -0.0256, "natural_abundance_percent": 0.038, "tests_on_radicals": {"with s-like spin": {"all_electron_a_in_HSE06_MHz": -275, "VASP's_error_percent": {"HSE06": 3, "r²SCAN": 15, "PBEsol": 6}}, "with pure p spin": {"all_electron_a_in_HSE06_MHz": -58.8, "VASP's_error_percent": {"HSE06": 5, "r²SCAN": 69, "PBEsol": 19}}, "VASP's_error_in_b_in_HSE06_percent": 2}}, "⁶⁹Ga": {"I": "3/2", "γ/2π_MHz/T": 10.248, "Q_barn": 0.171, "natural_abundance_percent": 60.108, "tests_on_radicals": {"with s-like spin": {"all_electron_a_in_HSE06_MHz": 1783, "VASP's_error_percent": {"HSE06": -1, "r²SCAN": -3, "PBEsol": 0}}, "with pure p spin": {"all_electron_a_in_HSE06_MHz": -310, "VASP's_error_percent": {"HSE06": 22, "r²SCAN": 31, "PBEsol": 5}}, "VASP's_error_in_b_in_HSE06_percent": -2}}, "⁶⁷Zn": {"I": "5/2", "γ/2π_MHz/T": 2.669, "Q_barn": 0.122, "natural_abundance_percent": 4.1, "tests_on_radicals": {"with s-like spin": {"all_electron_a_in_HSE06_MHz": 577, "VASP's_error_percent": {"HSE06": -2, "r²SCAN": -1, "PBEsol": 0}}, "VASP's_error_in_b_in_HSE06_percent": 3}}, "¹¹⁵In": {"I": "9/2", "γ/2π_MHz/T": 9.386, "Q_barn": 0.77, "natural_abundance_percent": 95.71, "tests_on_radicals": {"with s-like spin": {"all_electron_a_in_HSE06_MHz": 3007, "VASP's_error_percent": {"HSE06": -3, "r²SCAN": 0, "PBEsol": 1}}, "with pure p spin": {"all_electron_a_in_HSE06_MHz": -489, "VASP's_error_percent": {"HSE06": -3, "r²SCAN": 2, "PBEsol": -2}}, "VASP's_error_in_b_in_HSE06_percent": 0}}}, "about_the_shells": "No symmetry was imposed on the runs. The approximate point group has those of the crystal's operations that keep the nearby atoms within 0.07 Å (0.2 Å in a flexible network, if its bonds match), and the main spins and their couplings within 15%, in HSE06 or on a mesh if one was run. Spins and tensors are averaged over it, since the supercell and its k-point often have less symmetry than the defect. Where they split like nuclei by more than that, the group found is too low. A shell is the nuclei of one element that lie about as far from the defect's middle and whose principal values match within about 5% of the largest, by symmetry or by chance. Its values are their mean, and its place, neighbours and axis are those of one of them. Only the defect's own atoms, those with the most spin and the most strongly coupled are given, and none that lies nearly as close to the defect's image in the next cell. The values are for one frozen structure, whose spin can be gathered on fewer atoms than ESR finds. A real centre that hops or tunnels between like distortions shows their average, and one on another of the host's sites may differ.", "approximate_point_group": "C1", "shells": [{"nucleus": "¹⁸³W", "count": 1, "role": "the defect's own", "place_Å": "0.84 -0.52 -1.27", "from_the_nearest_atom_with_the_most_spin_Å": 4.52, "neighbours": "7 O at 1.79 to 2.41 Å", "spin_on_each_atom": {"HSE06": 0.0, "DD-PBE0": 0.0, "r²SCAN": 0.0, "PBEsol": 0.0}, "isotropic_a_MHz": {"HSE06": -0.06, "DD-PBE0": -0.08, "PBEsol": -0.12}, "axial_b_MHz": {"HSE06": -0.03, "DD-PBE0": -0.03, "r²SCAN": -0.03, "PBEsol": -0.03}, "principal_values_in_HSE06_MHz": [-0.13, -0.05, -0.01]}, {"nucleus": "¹⁷O", "count": 1, "role": "the one with the most spin in HSE06", "place_Å": "-2.63 -0.53 1.63", "neighbours": "2 Zn at 1.96 to 1.97 Å and 1 Ga at 2.15 Å", "spin_on_each_atom": {"HSE06": 0.884, "DD-PBE0": 0.885, "r²SCAN": 0.767, "PBEsol": 0.555}, "spin_in_its_sphere_in_HSE06": {"s": 0.013, "p": 0.697}, "isotropic_a_MHz": {"HSE06": -49.3, "DD-PBE0": -49.1, "r²SCAN": -92.5, "PBEsol": -19.9}, "core's_part_of_a_in_HSE06_MHz": 110, "axial_b_MHz": {"HSE06": -129, "DD-PBE0": -129, "r²SCAN": -113, "PBEsol": -79.5}, "principal_values_in_HSE06_MHz": [-307, 79.5, 79.2], "axis_of_b_in_HSE06": "0.76 0.46 -0.46", "quadrupole_coupling_eQVzz/h_MHz": {"HSE06": -14.5, "DD-PBE0": -14.6, "r²SCAN": -12.1, "PBEsol": -7.28}, "η_in_HSE06": 0.1}, {"nucleus": "⁶⁹Ga", "count": 1, "place_Å": "-2.44 -0.41 3.77", "from_the_nearest_atom_with_the_most_spin_Å": 2.15, "neighbours": "5 O at 1.81 to 2.15 Å", "spin_on_each_atom": {"HSE06": -0.006, "DD-PBE0": -0.006, "r²SCAN": -0.007, "PBEsol": -0.006}, "spin_in_its_sphere_in_HSE06": {"s": -0.003, "p": -0.005}, "isotropic_a_MHz": {"HSE06": -46.9, "DD-PBE0": -46.6, "r²SCAN": -44.8, "PBEsol": -44.5}, "axial_b_MHz": {"HSE06": -0.8, "DD-PBE0": -0.8, "r²SCAN": -0.99, "PBEsol": 0.42}, "principal_values_in_HSE06_MHz": [-48.5, -46.2, -45.9], "axis_of_b_in_HSE06": "0.82 0.47 0.32", "quadrupole_coupling_eQVzz/h_MHz": {"HSE06": -19.7, "DD-PBE0": -19.7, "r²SCAN": -17.1, "PBEsol": -14.1}, "η_in_HSE06": 0.35}, {"nucleus": "⁶⁷Zn", "count": 1, "place_Å": "-2.47 -2.42 1.11", "from_the_nearest_atom_with_the_most_spin_Å": 1.96, "neighbours": "4 O at 1.95 to 2.00 Å", "spin_on_each_atom": {"HSE06": 0.009, "DD-PBE0": 0.009, "r²SCAN": 0.019, "PBEsol": 0.023}, "spin_in_its_sphere_in_HSE06": {"s": -0.005, "p": -0.005, "d": 0.017}, "isotropic_a_MHz": {"HSE06": -18.4, "DD-PBE0": -18.3, "r²SCAN": -20.4, "PBEsol": -15.7}, "axial_b_MHz": {"HSE06": -2.01, "DD-PBE0": -2.02, "r²SCAN": -2.85, "PBEsol": -2.6}, "principal_values_in_HSE06_MHz": [-22.5, -18.2, -14.7], "quadrupole_coupling_eQVzz/h_MHz": {"HSE06": -6.78, "DD-PBE0": -6.81, "r²SCAN": -7.01, "PBEsol": -5.47}, "η_in_HSE06": 0.88}, {"nucleus": "⁶⁷Zn", "count": 1, "place_Å": "-4.18 0.59 1.16", "from_the_nearest_atom_with_the_most_spin_Å": 1.97, "neighbours": "4 O at 1.94 to 2.00 Å", "spin_on_each_atom": {"HSE06": 0.009, "DD-PBE0": 0.009, "r²SCAN": 0.019, "PBEsol": 0.025}, "spin_in_its_sphere_in_HSE06": {"s": -0.004, "p": -0.006, "d": 0.017}, "isotropic_a_MHz": {"HSE06": -17.3, "DD-PBE0": -17.1, "r²SCAN": -18.9, "PBEsol": -14.7}, "axial_b_MHz": {"HSE06": -1.95, "DD-PBE0": -1.96, "r²SCAN": -2.83, "PBEsol": -2.52}, "principal_values_in_HSE06_MHz": [-21.2, -16.8, -13.9], "axis_of_b_in_HSE06": "0.15 0.40 0.90", "quadrupole_coupling_eQVzz/h_MHz": {"HSE06": -8.87, "DD-PBE0": -8.91, "r²SCAN": -8.31, "PBEsol": -6.18}, "η_in_HSE06": 0.85}, {"nucleus": "¹⁷O", "count": 1, "place_Å": "-2.41 -2.30 3.51", "from_the_nearest_atom_with_the_most_spin_Å": 2.59, "neighbours": "2 Ga at 1.88 to 1.91 Å and 1 Zn at 2.00 Å", "spin_on_each_atom": {"HSE06": 0.034, "DD-PBE0": 0.035, "r²SCAN": 0.043, "PBEsol": 0.051}, "spin_in_its_sphere_in_HSE06": {"s": 0.001, "p": 0.032}, "isotropic_a_MHz": {"HSE06": -7.08, "DD-PBE0": -7.11, "r²SCAN": -6.53, "PBEsol": -2.32}, "core's_part_of_a_in_HSE06_MHz": 5.24, "axial_b_MHz": {"HSE06": -6.8, "DD-PBE0": -6.8, "r²SCAN": -8.02, "PBEsol": -8.68}, "principal_values_in_HSE06_MHz": [-20.7, -0.42, -0.15], "axis_of_b_in_HSE06": "0.22 -0.58 0.79", "quadrupole_coupling_eQVzz/h_MHz": {"HSE06": 4.98, "DD-PBE0": 4.98, "r²SCAN": 4.7, "PBEsol": 4.49}, "η_in_HSE06": 0.58}, {"nucleus": "¹⁷O", "count": 1, "place_Å": "-4.07 0.55 3.51", "from_the_nearest_atom_with_the_most_spin_Å": 2.61, "neighbours": "2 Ga at 1.90 to 1.91 Å and 1 Zn at 2.00 Å", "spin_on_each_atom": {"HSE06": 0.03, "DD-PBE0": 0.03, "r²SCAN": 0.039, "PBEsol": 0.046}, "spin_in_its_sphere_in_HSE06": {"s": 0.001, "p": 0.028}, "isotropic_a_MHz": {"HSE06": -5.77, "DD-PBE0": -5.72, "r²SCAN": -5.44, "PBEsol": -1.95}, "core's_part_of_a_in_HSE06_MHz": 4.6, "axial_b_MHz": {"HSE06": -6.04, "DD-PBE0": -5.99, "r²SCAN": -7.33, "PBEsol": -7.89}, "principal_values_in_HSE06_MHz": [-17.8, 0.41, 0.13], "axis_of_b_in_HSE06": "-0.38 0.49 0.79", "quadrupole_coupling_eQVzz/h_MHz": {"HSE06": 4.9, "DD-PBE0": 4.91, "r²SCAN": 4.59, "PBEsol": 4.34}, "η_in_HSE06": 0.58}, {"nucleus": "¹¹⁵In", "count": 1, "place_Å": "-0.89 -3.36 -1.92", "from_the_nearest_atom_with_the_most_spin_Å": 4.85, "neighbours": "6 O at 2.14 to 2.21 Å", "spin_on_each_atom": {"HSE06": 0.0, "DD-PBE0": 0.0, "r²SCAN": 0.0, "PBEsol": 0.0}, "isotropic_a_MHz": {"HSE06": -1.42, "DD-PBE0": -1.38, "r²SCAN": -2.51, "PBEsol": -3.66}, "axial_b_MHz": {"HSE06": 0.13, "DD-PBE0": 0.13, "r²SCAN": 0.13, "PBEsol": 0.14}, "principal_values_in_HSE06_MHz": [-1.58, -1.51, -1.16], "axis_of_b_in_HSE06": "-0.18 0.57 0.80", "quadrupole_coupling_eQVzz/h_MHz": {"HSE06": 207, "DD-PBE0": 207, "r²SCAN": 198, "PBEsol": 203}, "η_in_HSE06": 0.28}], "agreement_between_methods": {"about": "Each is against HSE06. The overlap is 1 − Σ|s − s′|/Σ(|s| + |s′|) over all atoms, and is 1 where their spins are the same. The counts and the mean are over the shells above that have a principal value of 5 MHz or more in HSE06, and the mean is of the changes' sizes, in the principal value whose axis lies nearest to that of HSE06's largest. DD-PBE0 has nearly HSE06's share of exact exchange in this host, so their agreement is little test.", "DD-PBE0": {"overlap_of_the_atoms'_spins": 1.0, "shells_with_the_same_sign_of_a": "6 of 6", "same_strongest_shell": true, "mean_change_in_the_largest_principal_value_percent": 0}, "r²SCAN": {"overlap_of_the_atoms'_spins": 0.88, "shells_with_the_same_sign_of_a": "6 of 6", "same_strongest_shell": true, "mean_change_in_the_largest_principal_value_percent": 10}, "PBEsol": {"overlap_of_the_atoms'_spins": 0.67, "shells_with_the_same_sign_of_a": "6 of 6", "same_strongest_shell": true, "mean_change_in_the_largest_principal_value_percent": 12}}, "host_crystal": {"space_group": "P2/m", "primitive_cell_Å": ["6.6346 0.0248 0.0275", "-1.6479 2.8543 0.0000", "1.6985 0.9806 8.6074"], "supercell_matrix": [[-2, -3, 1], [0, 3, -1], [-1, -3, -1]], "nearest_image_Å": 13.2}, "run_times": ["a rough start in PBEsol or PBEsol+U, an HSE06 relaxation, and the couplings in HSE06 and then in the three other methods, in VASP (167 atoms): 8,532 s on 32 vCPUs (Intel Xeon)."]}